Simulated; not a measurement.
{"formula": "ErCuIn", "space_group": "P-62m", "property": "surface energy and work function", "of": {"face": "(1 0 -1 0)", "terminations": ["In, with Cu at 0.49 Å beneath it as cut", "ErCuIn, with In at 1.65 Å beneath it as cut"]}, "method": {"name": "r²SCAN on a slab", "program": "our DFT code", "known_error": "In our r²SCAN tests, work functions were 0.2 eV too low on average and up to 0.7 (37 faces of 16 crystals), and five elements' mean surface energies within 21% of measurement; compounds' are untested."}, "notes": ["The surface stress is rough: in our test on one face of a metal, it went from 0.8 to 1.9 N/m with the mesh and the thickness.", "The slab's two sides differ, so its energy and stress are their means, and any pair of numbers is in the order of the terminations.", "The slab is bare and stoichiometric. A learned potential (PET-OMat) chose its cut and starting positions, from which r²SCAN relaxed it, with its middle held. A reconstruction may have been missed, and no other thickness was tried.", "The remaining notes are on the crystal's structure and ground state.", "Er is calculated as trivalent, with its 4f electrons held in the core, so their moment and levels are left out. Its PAW file is pslibrary's, regenerated with an added f projector that was set by agreement with VASP."], "values": {"mean_surface_energy_J_per_m2": 1.44, "work_function_eV": [4.38, 4.05], "mean_tensile_surface_stress_averaged_over_directions_N_per_m": 0.9, "outer_atoms_move_out_from_slab_middle_A": [{"In": 0.1}, {"Er": -0.17, "Cu": -0.15, "In": 0.19}]}, "structure": {"cell": {"a": 7.424, "c": 3.825}, "sites": [["Er", "3f", 0.4094, 0, 0], ["Cu", "1a", 0, 0, 0], ["Cu", "2d", "1/3", "2/3", 0.5], ["In", "3g", 0.7431, 0, 0.5]], "relaxed_in": "r²SCAN", "starting_structure": "a calculated one from the Materials Project", "slab": {"atoms": 18, "thickness_A": 12.9, "surface_cell": {"a": 3.82, "b": 7.42, "gamma": 90.0}}}, "ground_state": {"method": "r²SCAN", "program": "our DFT code", "energy_above_hull_meV_per_atom": 0, "magnetic_order_without_4f_moments": "none"}, "notes_on_the_results": {"notes": ["The cut breaks 14.1 Er–In (3.28 Å), 10.6 Cu–In (2.70 to 2.80 Å), 10.6 Er–Cu (2.95 to 3.04 Å) and 7.0 In–In (3.30 Å) bonds per nm², for the two new faces together.", "Another cut of this face gives 1.45 J/m²."]}, "run_times": {"this_property": ["The learned potential PET-OMat, first guess at the structure, which DFT may not use (9 atoms): 7 s on 4 vCPUs (AMD EPYC).", "The learned potential PET-OMat, screening and relaxations of candidate slabs, 3 runs (at most 112 atoms): from 26 s (1 face) to 3.5 min (10 faces) on 16 vCPUs, summing to 4.5 min.", "Our DFT code, r²SCAN relaxation in a fixed cell, 4 runs (cell with vacuum): from 18 s (27 atoms, 25 k-points, 4 steps) to 2.5 min (36 atoms, 25 k-points, 5 steps) on 16 vCPUs, summing to 5.4 min.", "Our DFT code, r²SCAN single point, 5 runs: from 23 s (27 atoms, 64 k-points, cell with vacuum) to 1.9 min (36 atoms, 49 k-points, cell with vacuum) on 16 vCPUs, summing to 6.2 min.", "Our DFT code, r²SCAN single point, 3 runs (9 atoms): from 68 s (1,088 k-points) to 4.4 min (1,320 k-points) on 4 vCPUs (Intel Xeon), summing to 9.7 min.", "Together these used 4.9 vCPU-hours.", "These runs were for 4 cuts of its faces together."]}}